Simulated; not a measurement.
{"formula": "Gd2SiO5", "space_group": "P2_1/c", "property": "thermal expansion", "method": {"name": "the quasi-harmonic approximation to first order (Grüneisen's relation), by finite displacements in r²SCAN", "program": "The DFT code for the forces and stresses, with our own scripts for the phonons and their sums", "known_error": "In our test of r²SCAN on 31 insulators without moments, mostly simple and all bonded in three dimensions, the mean coefficient near 300 K was typically 9% from the measured one, and nine in ten were within 20%, while the seven whose axes were compared, all uniaxial, were typically 1 × 10⁻⁶/K off along an axis and 4 at worst, which a crystal that expands more may exceed."}, "notes": ["The phonons are frozen waves at 2 special wavevectors, in supercells of up to 64 atoms, with the crystal pulled and pushed by up to 0.8%.", "The modes and the stiffness are kept as at 0 K, so above 300 K a real crystal's coefficient usually rises further than these do.", "The full quasi-harmonic approximation, which lets the crystal soften as it swells, tends to overshoot in insulators. Here the full approximation takes each frequency as a straight line in the strain. In our test on seven cubic crystals, a fifth to a third of its rise over the first-order value came from that simplification.", "The listed modes are at the volume of 0 K, and their Grüneisen parameters are for pressure from all sides. A single mode's is less sure than a group's, above all at a low frequency.", "Left out are defects, melting and other changes of phase, and any anharmonicity beyond the modes' shift with strain.", "The spins are held in their order of 0 K at every temperature, so the change of volume as that order is lost, as in Invar, is left out too, as is their heat capacity.", "Heat's excitation of an ion's low-lying d or f levels isn't calculated, so where such levels are unequally filled the axes can be far off.", "A mean coefficient is over the directions, and at one temperature unless a range is named. The bulk moduli are Reuss's bound. Those at 0 and 300 K are the static lattice's at those temperatures' volumes, so they have only the softening that comes from swelling. The modes are grouped by frequency, and their Grüneisen parameters are weighted by heat capacity. Those, the thermal pressures and any compliances are at the volume of 0 K with zero-point motion, and the mean coefficient is the thermal pressure over three times the modulus there.", "Wavevectors q are in the reciprocal axes of the conventional cell.", "The remaining notes are on the crystal's structure and ground state.", "The gap in r²SCAN is typically 20 to 30% too narrow, by our tests.", "r²SCAN can choose the wrong magnetic order, or give one to a crystal that really has none."], "caution": "Some of these results are doubtful; see the notes after them.", "values": {"mean_linear_expansion_at_300_K_1e-6_per_K": 8.5, "expansion_by_axis_at_300_K_1e-6_per_K": {"a": 5.6, "b": 12.4, "c": 7.7}, "principal_expansions_at_300_K_1e-6_per_K": [5.2, 7.7, 12.4], "mean_linear_expansion_by_temperature_1e-6_per_K": {"100 K": 4.9, "200 K": 7.4, "300 K": 8.5, "400 K": 9.0, "500 K": 9.4, "700 K": 9.7, "1000 K": 9.9, "1300 K": 10.0}, "mean_linear_expansion_from_300_to_1000_K_1e-6_per_K": 9.5, "fully_quasi_harmonic_expansion_at_300_K_1e-6_per_K": 9.1, "mean_gruneisen_parameter_at_300_K": 1.4, "mean_frequency_by_third_of_the_modes_cm-1": {"lowest": 131, "middle": 320, "highest": 719}, "gruneisen_parameter_by_third_of_the_modes": {"lowest": 1.9, "middle": 1.2, "highest": 0.6}, "part_of_mean_expansion_by_third_of_the_modes_1e-6_per_K": {"lowest": 5.0, "middle": 2.8, "highest": 0.7}, "thermal_pressure_at_300_K_MPa_per_K": 3.3, "zero_point_swelling_percent_of_volume": 0.62, "volume_at_300_K_Å3_per_atom": 13.1, "density_at_300_K_g_per_cm3": 6.7, "static_bulk_modulus_GPa": 134, "bulk_modulus_at_0_K_GPa": 130, "bulk_modulus_at_300_K_GPa": 124, "heat_capacity_at_constant_pressure_at_300_K_J_per_K_mol_atoms": 18.6, "specific_heat_at_300_K_J_per_g_K": 0.352, "calculated_wavevectors": [{"at": "q = (1/2, 0, 1/2)", "percent_of_zone": 50.0, "modes_as_cm-1_and_gruneisen_parameter": [[68, -0.1], [68, -0.1], [72, 1.1], [72, 1.1], [87, 1.3], [87, 1.3], [93, 2.7], [93, 2.7], [95, 1.7], [95, 1.7], [101, 1.8], [101, 1.8], [113, 1.1], [113, 1.1], [119, 0.9], [119, 0.9], [131, 1.0], [131, 1.0], [143, 1.7], [143, 1.7], [146, 1.8], [146, 1.8], [158, 2.2], [158, 2.2], [184, 1.97], [184, 1.97], [188, 1.93], [188, 1.93], [191, 0.81], [191, 0.81], [199, 1.72], [199, 1.72], [212, 1.12], [212, 1.12], [227, 1.71], [227, 1.71], [239, 1.23], [239, 1.23], [253, 2.16], [253, 2.16], [264, 1.36], [264, 1.36], [278, 1.28], [278, 1.28], [284, 1.21], [284, 1.21], [300, 1.47], [300, 1.47], [340, 1.23], [340, 1.23], [354, 1.26], [354, 1.26], [367, 1.06], [367, 1.06], [373, 0.93], [373, 0.93], [380, 1.11], [380, 1.11], [404, 0.78], [404, 0.78], [412, 0.89], [412, 0.89], [442, 0.91], [442, 0.91], [456, 0.93], [456, 0.93], [469, 0.68], [469, 0.68], [490, 0.52], [490, 0.52], [511, 0.23], [511, 0.23], [533, 0.44], [533, 0.44], [542, 0.38], [542, 0.38], [551, 0.54], [551, 0.54], [574, 0.55], [574, 0.55], [856, 0.7], [856, 0.7], [862, 0.62], [862, 0.62], [868, 0.7], [868, 0.7], [887, 0.75], [887, 0.75], [926, 0.81], [926, 0.81], [935, 0.85], [935, 0.85], [1009, 0.48], [1009, 0.48], [1023, 0.64], [1023, 0.64]]}, {"at": "q = (1/2, 1/2, 1/2)", "percent_of_zone": 50.0, "modes_as_cm-1_and_gruneisen_parameter": [[59, 9.6], [59, 9.6], [76, 7.1], [76, 7.1], [85, 2.0], [85, 2.0], [87, 0.3], [87, 0.3], [97, 2.4], [97, 2.4], [107, 1.0], [107, 1.0], [121, 1.6], [121, 1.6], [130, 1.6], [130, 1.6], [138, 0.7], [138, 0.7], [148, 1.3], [148, 1.3], [158, 2.0], [158, 2.0], [167, 1.7], [167, 1.7], [167, 1.6], [167, 1.6], [177, 1.32], [177, 1.32], [194, 1.33], [194, 1.33], [197, 1.51], [197, 1.51], [218, 1.0], [218, 1.0], [226, 1.64], [226, 1.64], [237, 1.39], [237, 1.39], [250, 1.97], [250, 1.97], [265, 1.85], [265, 1.85], [276, 0.93], [276, 0.93], [289, 1.14], [289, 1.14], [298, 1.53], [298, 1.53], [344, 1.31], [344, 1.31], [344, 1.48], [344, 1.48], [363, 0.68], [363, 0.68], [375, 0.83], [375, 0.83], [388, 1.19], [388, 1.19], [401, 1.21], [401, 1.21], [416, 0.99], [416, 0.99], [426, 0.58], [426, 0.58], [456, 0.86], [456, 0.86], [475, 0.74], [475, 0.74], [493, 0.31], [493, 0.31], [500, 0.4], [500, 0.4], [540, 0.45], [540, 0.45], [546, 0.4], [546, 0.4], [555, 0.51], [555, 0.51], [569, 0.49], [569, 0.49], [857, 0.64], [857, 0.64], [861, 0.75], [861, 0.75], [868, 0.63], [868, 0.63], [873, 0.78], [873, 0.78], [931, 0.76], [931, 0.76], [935, 0.84], [935, 0.84], [998, 0.58], [998, 0.58], [1042, 0.62], [1042, 0.62]]}]}, "measured": ["Measured: density 6.71 g/cm³ (298 K, Ce-activated).", "Measured: density 6.71 g/cm³.", "Measured: density 6.71 g/cm³ (Ce-activated scintillator)."], "structure": {"cell": {"a": 9.138, "b": 7.045, "c": 6.749, "beta": 107.44}, "sites": [["Gd", "4e", 0.0258, 0.1246, 0.2338], ["Gd", "4e", 0.3858, 0.1462, 0.0831], ["Si", "4e", 0.2979, 0.5868, 0.039], ["O", "4e", 0.1152, 0.637, 0.9925], ["O", "4e", 0.1165, 0.1203, 0.948], ["O", "4e", 0.2949, 0.0695, 0.356], ["O", "4e", 0.3666, 0.0427, 0.7452], ["O", "4e", 0.404, 0.7311, 0.5494]], "relaxed_in": "r²SCAN", "starting_structure": "a calculated one from the Materials Project"}, "ground_state": {"method": "r²SCAN", "program": "dft", "energy_above_hull_meV_per_atom": 0, "magnetic_order": "antiferromagnetic", "kind_of_order_is_decided_in_this_method": false}, "notes_on_the_results": {"notes": ["The wavevectors were chosen by the learned potential PET-OMat, which gives 9.0 × 10⁻⁶/K for the mean coefficient at 300 K, on a structure that the potential relaxed and DFT didn't.", "This set is a coarse one, and no finer set could be had, so how much is missed by sampling so few wavevectors isn't known.", "The Grüneisen parameter of each group of modes may be off by 0.4 or more.", "Modes with a negative Grüneisen parameter cancel under 1% of what the rest adds to the mean coefficient.", "In so low a symmetry the expansion's principal directions needn't be the cell's axes. That of the lowest coefficient lies at 24° to a, 90° to b and 83° to c, and that of the highest at 90° to a, 0° to b and 90° to c. At the rate that holds at 300 K, β changes by +0.07° for each 1000 K.", "In DFT the crystal has no imaginary mode at the wavevectors that were calculated for these numbers, near the volume that zero-point motion gives it. It is stable throughout the zone in the learned potential PET-OMat, on a structure that the potential relaxed and DFT didn't.", "A separate calculation of its harmonic spectrum, by frozen waves, found no imaginary mode at its own wavevectors.", "The remaining notes are on the crystal's structure and ground state.", "The magnetic order is undecided, since the lowest states are too close to rank with confidence.", "The gap depends on the order: in r²SCAN and on the same k-points, another state, with a net moment of 3.5 μB per formula unit, has a gap that is 0.08 eV narrower."]}, "run_times": {"this_property": ["The learned potential PET-OMat, relaxation, and quasi-harmonic phonons in supercells (32-atom unit cell): 4.5 min on 16 vCPUs (Intel Xeon).", "r²SCAN single point, 464 runs (spin-polarised): from 32 s (32 atoms, 60 k-points) to 5.3 min (64 atoms, 18 k-points) on 16 vCPUs (Intel Xeon), summing to 12 h.", "Together these used 200 vCPU-hours."]}}